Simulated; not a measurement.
{"formula": "Hf2Pd3Pt", "space_group": "P4mm", "property": "optical response and colour of a metal", "method": {"name": "r²SCAN", "program": "dft", "known_error": "In our tests on 21 metals, its reflectance near 633 nm missed the measured one by 4 percentage points in the median, but by 19 to 28 in copper, TiN and AuAl₂, and in an earlier test by 38 in VN."}, "notes": ["The spectrum is that of independent particles, without local fields or spin–orbit coupling. The free electrons' damping isn't calculated, but taken as 0.1 eV. The transitions between bands are smeared by 0.1 eV, and their lifetimes, which would smooth peaks and dips, are left out.", "A reflectance is a flat surface's at normal incidence, and the colour is that of its mirror reflection in daylight. They and ε are means over polarisations. The film is free-standing and has that mean ε, and the sunlight is AM1.5G. The sphere is far smaller than the wavelength, and a value for a range is a mean over photon energy. The dip is the lowest clear local minimum from 390 to 750 nm, and its place is only rough.", "The lowest plasmon is taken as the first energy at which ε₁ rises through zero with an ε₂ under 2, or under 5 if that zero is sharp. The strongest peak of energy loss can lie far higher. Over 8 eV ε₁ often grazes zero, so the plasmon can be many eV wide, and another zero could have counted. Its energy hasn't been tested against measurement."], "values": {"unscreened_plasma_energy_of_free_electrons_eV": 4.48, "least_unscreened_plasma_energy_over_polarisations_eV": 3.67, "polarisation_of_plasmon_and_onset": "across c", "lowest_plasmon_eV": 10.99, "interband_onset_eV": null, "reflectance_percent": {"450 nm": 37, "550 nm": 37, "633 nm": 40, "650 nm": 40}, "permittivity_at_633_nm": {"ε1": 5.3, "ε2": 10}, "dip_in_reflectance": {"wavelength_nm": 490, "reflectance_percent": 36}, "interband_ε2": {"0.5 eV": 29, "0.75 eV": 29, "1 eV": 24, "1.25 eV": 16, "1.5 eV": 12, "2 eV": 9.9, "3 eV": 12, "5 eV": 14}, "colour_CIELAB": {"L*": 68, "a*": 3, "b*": 1, "C*": 3}, "sunlight_absorbed_by_an_opaque_piece_percent": 51, "daylight_through_a_10_nm_film_percent": 40, "width_of_hyperbolic_range_eV": 0.0, "absorption_of_a_small_sphere_in_water_um2_per_um3": {"400 to 700 nm": 12, "700 to 1350 nm": 8.2}, "mean_interband_ε2_from_800_to_2500_nm": 22}, "structure": {"cell": {"a": 3.415, "c": 8.707}, "sites": [["Hf", "1a", 0, 0, 0], ["Hf", "1b", 0.5, 0.5, 0.4964], ["Pd", "1a", 0, 0, 0.3382], ["Pd", "1a", 0, 0, 0.6582], ["Pd", "1b", 0.5, 0.5, 0.8312], ["Pt", "1b", 0.5, 0.5, 0.1551]], "relaxed_in": "r²SCAN", "starting_structure": "a calculated one from the Open Quantum Materials Database"}, "ground_state": {"method": "r²SCAN", "program": "dft", "energy_above_hull_meV_per_atom": 86, "magnetic_order": "none"}, "notes_on_the_results": {"notes": ["The free electrons' plasma energy is 4.48 eV (4.8 across c and 3.7 along c). The plasmon is given for light polarised across c, where the crystal conducts best. That polarisation's ε₁ first rises through zero at 1.81 eV, but with an ε₂ of 12 that is too damped to count as a plasmon. The lowest zero that is sharp, or has little loss, is the plasmon at 10.99 eV.", "Up to 8 eV, the mean ε₂ of the transitions between bands has a local peak of 20 at 4.4 eV. For light polarised across c, the ε₂ of the transitions between bands is already over 1 at 0.3 eV, the lowest energy that is looked at, so no onset is given. A clear window, in which it stays under 1 just above the plasmon, is looked for only where the plasmon lies under 5 eV.", "At 633 nm, depending on the polarisation, it reflects 41% across c and 37% along c, a contrast of 4 points.", "Between 0.5 and 5 eV, a small sphere of it in water absorbs with its most prominent peak at 2.24 eV, where its cross-section for each volume is 13 μm² per μm³ and ε is 3.3 + 9.9i for the polarisation that absorbs most. By 5 eV that cross-section has risen further, to 40. The sphere's plasmon needs ε₁ near −3.5 and a small ε₂.", "From 1.13 eV to 1.81 eV, ε₁ is negative for one polarisation and positive for another, and that is the widest of several such stretches. But to count as hyperbolic it has to be larger in size than ε₂ in both, and no such range is 0.05 eV wide. Within that stretch it comes nearest at 1.39 eV, where ε is −8.5 + 16i across c and 5.1 + 9.1i along c."]}, "run_times": {"this_property": ["r²SCAN single point with independent-particle optics (6 atoms, 588 k-points, 147-point k-mesh for the optics, 125 bands, k·p interpolation between the k-points): 2.0 min on 4 vCPUs (Intel Xeon)."]}}